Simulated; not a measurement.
{"formula": "NaCePuCl6", "space_group": "P4_2nm", "property": "relaxed structure and formation energy", "method": {"name": "r²SCAN+U (U = 1 eV on Ce and 1 eV on Pu)", "program": "dft", "known_error": "On 18 oxides and halides of Np and Pu in our tests, each left out of the fit of its elements' energies, it missed measured formation enthalpies by 0.04 eV per atom on average, but, partly against estimated enthalpies, it put some halides 0.05 to 0.27 too low."}, "notes": ["A learned potential took the relaxation's first steps, and DFT finished it. No distortion of lower symmetry was looked for, except any that an order of spins or orbitals brings, so the crystal may be unstable against one.", "The values with spin–orbit coupling rest on a further run, with no atom moved and the spins started along c. All the others leave it out.", "The hull is built from a list of measured and predicted phases of these elements, in the same method. Most of those were relaxed by a learned potential and then loosely by DFT, which in a few left the potential's cell as it was.", "The energies of the metals with a U, and of O₂, F₂ and Cl₂, each have a shift that is fitted to measured formation enthalpies.", "The density takes Pu's mass number as 244.", "A label such as Cl1 counts that element's sites, in the structure's order.", "The formation energy is relative to bcc Na, Ce's fitted energy, Pu's fitted energy and Cl₂'s fitted energy.", "Our list of phases has no other structure of this formula, so none was compared.", "The moments on plutonium are the spins alone, without the orbital moment, which opposes the spin and is usually as large or larger. The real moments on plutonium, and their order, may be quite different, or they may vanish. With five 5f electrons plutonium's real moment is about 1 μB at most, and with six it is zero, so a larger spin here doesn't mean a larger real moment.", "Plutonium has no stable isotope, so this crystal is radioactive.", "The electrons with a U may settle in several states, and this is the lowest that a search found in this cell. The moment on Ce is the spin alone, without the orbital moment, which opposes the spin and is usually larger.", "The formation energy isn't corrected for spin–orbit coupling.", "In our tests on UO₂, CeO₂ and CeF₃, the gap in r²SCAN+U was about 1 to 3 eV too narrow (against the measured gaps in Chen and Kaltsoyannis, J. Phys. Chem. C 126, 11426, 2022; Lukens et al., Chemical Science, 2023; and Itoh et al., Journal of Luminescence, 2009).", "r²SCAN+U can choose the wrong magnetic order, or give one to a crystal that really has none."], "caution": "Some of these results are doubtful; see the notes after them.", "structure": {"cell": {"a": 6.602, "c": 12.91}, "sites": [["Na", "2a", 0, 0, 0], ["Ce", "2a", 0, 0, 0.3339], ["Pu", "2a", 0, 0, 0.6668], ["Cl", "4c", 0.1968, 0.1968, 0.4987], ["Cl", "4c", 0.1947, 0.1947, 0.1676], ["Cl", "4c", 0.1983, 0.1983, 0.835]], "relaxed_in": "r²SCAN+U (U = 1 eV on Ce and 1 eV on Pu)", "before_relaxation": {"source": "a calculated one from the Alexandria database", "space_group": "P4_2nm", "cell": {"a": 6.637, "c": 12.942}, "sites": [["Na", "2a", 0, 0, 0], ["Ce", "2a", 0, 0, 0.3338], ["Pu", "2a", 0, 0, 0.6667], ["Cl", "4c", 0.1949, 0.1949, 0.4994], ["Cl", "4c", 0.1974, 0.1974, 0.1689], ["Cl", "4c", 0.1987, 0.1987, 0.8322]]}}, "values": {"formation_energy_eV_per_atom": -2.407, "energy_above_hull_meV_per_atom": 58, "band_gap_eV": 0.09, "gap_is_direct": true, "least_direct_gap_eV": 0.09, "density_g_per_cm3": 3.66, "volume_Å3_per_atom": 31.26, "magnetic_order": "ferromagnetic", "kind_of_order_is_decided_in_this_method": false, "net_moment_μB_per_formula_unit": 7.0, "band_gap_with_spin_orbit_eV": 0.09, "dimensions_of_bonding": 3, "is_polar": true, "nearest_neighbours_Å": {"Ce–Cl": 2.81, "Na–Cl": 2.82, "Pu–Cl": 2.84}, "neighbours": {"Na": "6 Cl (2 at 2.82 and 4 at 2.83 Å) [NaCl₆ octahedron, angles 80 to 99°]", "Ce": "6 Cl (4 at 2.81 and 2 at 2.82 Å) [CeCl₆ octahedron, angles 81 to 99°]", "Pu": "6 Cl (2 at 2.84 and 4 at 2.85 Å) [PuCl₆ octahedron, angles 81 to 99°]", "Cl1": "1 Ce at 2.81 Å, 1 Na at 2.83 Å and 1 Pu at 2.84 Å", "Cl2": "1 Ce at 2.81 Å, 1 Na at 2.83 Å and 1 Pu at 2.85 Å", "Cl3": "1 Ce at 2.82 Å, 1 Na at 2.82 Å and 1 Pu at 2.85 Å"}, "lowest_mixture_of_other_formulas": [{"formula": "NaCe2Cl6", "space_group": "P-3", "share_of_atoms": 0.5, "formation_energy_eV_per_atom": -2.54, "structure_is_by_analogy": true}, {"formula": "NaPu2Cl6", "space_group": "P-3", "share_of_atoms": 0.5, "formation_energy_eV_per_atom": -2.39, "structure_is_from": "our own calculations"}], "energy_above_that_mixture_meV_per_atom": 58}, "notes_on_the_results": {"notes": ["Through its 6 Cl, Na shares edges with 1 Ce and 1 Pu, and corners with 4 Ce and 4 Pu. Through its 6 Cl, Ce shares edges with 1 Na and 1 Pu, and corners with 4 Na and 4 Pu. Through its 6 Cl, Pu shares edges with 1 Na and 1 Ce, and corners with 4 Na and 4 Ce.", "The magnetic order is undecided, since the lowest states are too close to rank with confidence.", "Occupations of the f shells' natural orbitals, out of 1 for each spin, with U = 1 eV on Ce and 1 eV on Pu: Ce, majority 1.00, 0.21, 0.03, 0.02, 0.01 × 3 and minority 0.02 × 2, 0.01 × 3, 0.00 × 2; Pu, majority 1.00 × 2, 0.99 × 3, 0.78, 0.03 and minority 0.02 × 3, 0.01 × 3, 0.00. These 5f orbitals are found without spin–orbit coupling, which would mix them, so the real states are combinations of them.", "The band gap is direct, at a point near k = (0.24, 0, 0). Both edges of the gap belong to the majority spin. The valence bands are as high at Γ, to within 0.01 eV. Here k is in the reciprocal axes of the conventional cell.", "Spin–orbit coupling changes the gap by at most a third, and on average narrows the direct gaps by under a third of the least one, so the bands are taken not to be inverted by it."]}, "run_times": {"relaxation_and_ground_state": ["The learned potential PET-OMat, first guess at the structure, which DFT may not use (18 atoms): 13 s on 4 vCPUs (AMD EPYC).", "r²SCAN+U single point, 10 runs (18 atoms, spin-polarised): from 90 s (8 k-points, light settings) to 20 min (36 k-points, light settings) on 4 vCPUs (Intel Xeon), summing to 62 min.", "r²SCAN+U single point, 12 runs (spin-polarised): from 56 s (36 atoms, 3×3×3 k-mesh, light settings) to 24 min (18 atoms, 256 k-points) on 16 vCPUs, summing to 83 min.", "r²SCAN+U single point (72 atoms, 64 k-points, spin-polarised): 45 min on 32 vCPUs (Intel Xeon).", "r²SCAN+U search for the lowest filling of the orbitals, 2 runs (18 atoms, 8 k-points, spin-polarised, light settings): 97 s to 29 min each on 4 vCPUs (Intel Xeon).", "r²SCAN+U relaxation, 3 runs (18 atoms, spin-polarised): from 1.7 min (64 k-points, 2 steps) to 4.8 min (75 k-points, 5 steps) on 16 vCPUs, summing to 8.8 min.", "r²SCAN+U single point with band energies, 3 runs (18 atoms, spin-polarised): from 1.8 min (75 k-points, bands at 18 k-points) to 6.2 min (256 k-points, bands at 63 k-points) on 16 vCPUs (Intel Xeon), summing to 13 min.", "r²SCAN+U+SOC single point with band energies, 2 runs (18 atoms, 75 k-points): 14 min (bands at 18 k-points) and 25 min (with a search for the band edges over many further k-points) on 16 vCPUs (Intel Xeon).", "Together these used 69 vCPU-hours."]}}